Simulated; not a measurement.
{"formula": "PbO", "space_group": "P4/nmm", "property": "relaxed structure and ground state", "method": {"name": "B3LYP", "program": "dft", "in_general": "The crystal is relaxed with density functional theory in a plane-wave PAW code, using B3LYP, a hybrid functional that was fitted to molecules, with a fifth of exact exchange, with spin. DFT starts from a learned potential's guess (PET-MAD or PET-OMat) where that lies near the starting structure, and from the starting structure too where the guess goes far. A few collinear magnetic orders are tried wherever a moment survives, and the relaxation keeps the starting symmetry unless such an order lowers it. All this is at 0 K, for perfectly ordered crystals, without zero-point energy, spin–orbit coupling, a Hubbard U or long-range dispersion forces. Here r²SCAN relaxes each crystal first and searches its magnetic orders. B3LYP then relaxes it again on a coarser k-mesh, and its energy is corrected to the usual mesh by the change that r²SCAN shows between the two. In HSE06, where we tested it, that leaves an error of about 2 meV per atom in an insulator, and up to 20 in a metal. Where both functionals give a crystal no moments and a gap of over 0.15 eV, and r²SCAN shows that the coarser mesh displaces its structure, that is corrected in the same way.", "caveats": ["Spin–orbit coupling, which is left out, may narrow this gap. In our tests on 186 insulators with lead, pooled over methods from PBE and r²SCAN to hybrids and G₀W₀, it took 0.3 eV off the gap in the median, and up to 1.4."]}, "caution": "Some of these results are doubtful; see the notes after them.", "structure": {"origin_choice": 2, "cell": {"a": 4.046, "c": 6.729}, "sites": [["Pb", "2c", 0.25, 0.25, 0.176], ["O", "2a", 0.75, 0.25, 0]], "relaxed_in": "B3LYP", "starting_structure": "a measured one from the Crystallography Open Database", "before_relaxation": {"space_group": "P4/nmm", "origin_choice": 2, "cell": {"a": 3.974, "c": 5.022}, "sites": [["Pb", "2c", 0.25, 0.25, 0.2356], ["O", "2a", 0.75, 0.25, 0]]}}, "values": {"volume_Å3_per_atom": 27.54, "density_g_per_cm3": 6.73, "formation_energy_eV_per_atom": -1.222, "band_gap_eV": 3.1, "least_direct_gap_eV": 3.1, "magnetic_order": "none"}, "measured": ["Measured at 295 K: a = 3.974 Å and c = 5.022 Å (Boher et al., Journal of Solid State Chemistry, 1985; COD 9012701). The relaxed volume is 38.9% larger. In the measured cell, the relaxed fractional coordinates put every atom within 0.30 Å of its measured place."], "notes_on_the_results": {"notes": ["Relaxed PbO: space group P4/nmm, 4 atoms in the primitive cell, 27.54 Å³ per atom, 6.73 g/cm³", "Neighbours: Pb has 4 O at 2.34 Å [PbO₄, all to one side, with angles of 75 and 119°]. O has 4 Pb at 2.34 Å. The shortest Pb–Pb distance is 3.71 Å.", "The strongest bonds, judged by their lengths, form layers, and the shortest contact between those is Pb–Pb at 5.22 Å.", "Formation energy: −1.222 eV per atom, from fcc Pb (space group Fm-3m) and O₂ molecules.", "Magnetism: no moments.", "r²SCAN had relaxed the crystal to 21.19 Å³ per atom.", "Band gap (B3LYP): 3.10 eV, direct, at Γ. Spin–orbit coupling, which is left out, may narrow this gap. In our tests on 186 insulators with lead, pooled over methods from PBE and r²SCAN to hybrids and G₀W₀, it took 0.3 eV off the gap in the median, and up to 1.4. On this structure r²SCAN's gap is 2.20 eV, and direct."], "on_the_method": {"caveats": ["Its layers, chains or molecules are all but unbound in this functional, so its volume probably depends on where the relaxation stopped."]}}, "run_times": {"this_calculation": ["r²SCAN single point, 3 runs (4 atoms): from 2 s (75 k-points) to 12 s (96 k-points, spin-polarised) on 4 vCPUs (Intel Xeon), summing to 19 s.", "r²SCAN relaxation, 2 runs (4 atoms): 11 s (490 k-points, 3 steps) and 14 s (96 k-points, 9 steps) on 4 vCPUs (AMD EPYC).", "B3LYP relaxation, 2 runs (4 atoms): 28 s (75 k-points, 2 steps) and 2.0 min (64 k-points, 20 steps) on 16 vCPUs.", "r²SCAN single point with band energies, 2 runs (4 atoms, 96 k-points): 2 s (bands at 3 k-points) and 6 s (bands at 78 k-points) on 4 vCPUs.", "B3LYP single point with band energies (4 atoms, 108 k-points, bands at 2 k-points): 10 s on 16 vCPUs (AMD EPYC).", "Together these used 46 vCPU-minutes."]}}